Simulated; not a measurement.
{"formula": "Sr6In2NF", "space_group": "Fm-3m", "property": "relaxed structure and formation energy", "method": {"name": "r²SCAN+rVV10", "program": "dft"}, "notes": ["A learned potential took the relaxation's first steps, and DFT finished it. No distortion of lower symmetry was looked for, except any that an order of spins or orbitals brings, so the crystal may be unstable against one.", "The hull is built from a list of measured and predicted phases of these elements, in the same method. Most of those were relaxed by a learned potential and then loosely by DFT, which in a few left the potential's cell as it was.", "The states at the Fermi level are averaged over about 0.1 eV.", "Our list of phases has no other structure of this formula, so none was compared.", "The relaxed crystal is itself among the listed phases, one from the Materials Project."], "caution": "Some of these results are doubtful; see the notes after them.", "values": {"formation_energy_eV_per_atom": -1.149, "energy_above_hull_meV_per_atom": 0, "cohesive_energy_eV_per_atom": 3.41, "band_gap_eV": 0.0, "states_at_fermi_level_per_eV_per_atom": 0.34, "unenhanced_sommerfeld_coefficient_mJ_per_K2_per_mol_of_atoms": 0.8, "density_g_per_cm3": 4.5, "volume_Å3_per_atom": 29.11, "magnetic_order": "antiferromagnetic", "kind_of_order_is_decided_in_this_method": true, "net_moment_μB_per_formula_unit": 0.0, "dimensions_of_bonding": 3, "is_polar": false, "nearest_neighbours_Å": {"Sr–N": 2.54, "Sr–F": 2.72, "Sr–In": 3.72}, "neighbours": {"Sr": "1 N at 2.54 Å, 1 F at 2.72 Å (N–Sr–F 180°), 4 Sr at 3.59 Å and 4 In at 3.72 Å", "In": "12 Sr at 3.72 Å [cuboctahedron]", "N": "6 Sr at 2.54 Å [NSr₆ octahedron]", "F": "6 Sr at 2.72 Å [FSr₆ octahedron]"}, "lowest_mixture_of_other_formulas": [{"formula": "Sr6In2N", "space_group": "Fm-3m", "share_of_atoms": 0.675, "formation_energy_eV_per_atom": -0.55, "structure_is_from": "Alexandria"}, {"formula": "Sr4In2N", "space_group": "I4_1/amd", "share_of_atoms": 0.175, "formation_energy_eV_per_atom": -0.67, "structure_is_from": "the Materials Project"}, {"formula": "SrF2", "space_group": "Fm-3m", "share_of_atoms": 0.15, "formation_energy_eV_per_atom": -4.284, "structure_is_from": "the Materials Project"}], "energy_above_that_mixture_meV_per_atom": -18}, "structure": {"cell": {"a": 10.52}, "sites": [["Sr", "24e", 0.2413, 0, 0], ["In", "8c", 0.25, 0.25, 0.25], ["N", "4a", 0, 0, 0], ["F", "4b", 0.5, 0.5, 0.5]], "relaxed_in": "r²SCAN+rVV10", "before_relaxation": {"source": "a calculated one from the Materials Project", "space_group": "Fm-3m", "cell": {"a": 10.65}, "sites": [["Sr", "24e", 0.2405, 0, 0], ["In", "8c", 0.25, 0.25, 0.25], ["N", "4a", 0, 0, 0], ["F", "4b", 0.5, 0.5, 0.5]]}}, "notes_on_the_results": {"notes": ["The formation energy is relative to fcc Sr (ferromagnetic in r²SCAN+rVV10, unlike the real metal; the moments lower that metal by about 8 meV per Sr atom), fcc In, N₂ molecules and F₂ molecules.", "DFT often gives a metal weak moments that the real one lacks, so this one's may not be real.", "In its magnetic order, a distortion strains the crystal by up to 1.9% and shifts atoms by up to 0.03 Å, which is averaged out in the structure that is given."], "on_the_method": {"known_error": "On compounds with a large volume per atom in our tests, it missed measured formation enthalpies by 0.06 eV per atom and volumes by 1.7% on average. Its competing phases and elements may have used any of our builds. Put on one zero, their energies agreed within 0.13 meV per atom in nine of ten, but about one magnetic run in fifty ended in another state."}}, "run_times": {"relaxation_and_ground_state": ["The learned potential PET-MAD, first guess at the structure, which DFT may not use (10 atoms): 17 s on 4 vCPUs (AMD EPYC).", "r²SCAN+rVV10 single point, 5 runs (10 atoms): from 7 s (5×5×5 k-mesh, light settings) to 15 s (5×5×5 k-mesh, spin-polarised, light settings) on 4 vCPUs (AMD EPYC), summing to 59 s.", "r²SCAN+rVV10 single point, 8 runs (spin-polarised): from 8 s (10 atoms, 7×7×7 k-mesh) to 24 s (20 atoms, 150 k-points) on 16 vCPUs (AMD EPYC), summing to 2.0 min.", "r²SCAN+rVV10 relaxation, 6 runs (spin-polarised): from 12 s (10 atoms, 5×5×5 k-mesh, 5 steps) to 71 s (40 atoms, 128 k-points, 2 steps) on 16 vCPUs (AMD EPYC), summing to 4.4 min.", "r²SCAN+rVV10 single point with band energies (40 atoms, 128 k-points, bands at 42 k-points, spin-polarised): 2.1 min on 16 vCPUs (AMD EPYC).", "Together these used 2.3 vCPU-hours."]}}